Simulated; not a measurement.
{"material": "an amorphous solid of 48.8% N, 51.2% Si by atoms, at 3.1 g/cm³", "nominal_atomic_percent": {"N": 48.8, "Si": 51.2}, "how_its_cells_were_made": "Learned potentials (NEPs) cooled 6 melts of about 98 atoms (starting temperature 3600 to 4400 K) at 25 to 430 K/ps, at the stated density. Of several coolings of each, the amorphous one of lowest energy was annealed by the learned potential PET-MAD. The amorphous ones were 4 from NEP89 and 2 from the NEP fitted to PBEsol. VASP, in r²SCAN+rVV10 without spin, then relaxed each glass's atoms at 0 K. Springs hindered gas molecules from forming while it was hot. The density is an input. So fast a quench leaves far more dangling bonds than a real film has, and the composition may really crystallise or unmix.", "cells": 6, "density": {"method": "It's an input.", "g_per_cm3": 3.1}, "pressure": {"method": "The static pressure at that density, in r²SCAN+rVV10 by our DFT code.", "known_error": "It was within 1.5 GPa of VASP's in 19 films. It depends on the quench, and isn't a prediction of a deposited film's stress.", "gpa": 4.9}, "thermal_conductivity": {"method": "Calculated by the harmonic theory of Allen and Feldman, in r²SCAN+rVV10 without spin, by our plane-wave PAW DFT code. That relaxed each cell's atoms again at its volume, to 0.003 eV/Å, and found its force constants by perturbation theory, at 500 eV and the k-point (¼, ¼, ¼). They were interpolated to 4×4×4 wavevectors, with the long-ranged forces of the Born charges. Those forces are left out in cells 2, 3, 4 and 5, where the filled and empty levels at that k-point, which may be a defect's, lie within 0.5 eV, and the levels there are smeared by 0.05 eV. A mode's diffusivity sums its couplings to the others by the heat flux, and we gave that sum's delta function a Gaussian's standard deviation of 1.7 meV, which is four spacings of the lower half of the modes. The modes have Bose–Einstein statistics, and the structure is frozen at every temperature. Anharmonicity, the long free paths of sound waves, any electrons' heat and a film's interfaces are left out.", "known_error": "It failed its check, and can read far too low. For 17 films of silicon nitride, silicon and carbon at room temperature, it gave a median 0.7 of the measured value, and 0.4 to 1.0 for eight in ten. It told them apart no better than one constant does. Hydrogenated silicon came out at a third of the measured value, and a bulk diamond-like carbon at under a tenth. Three carbon films read 0.8 to 1.5 at room temperature, and 0.4 to 0.9 at 100 K.", "numerical_tests": "In tests on ten networks' cells, more k-points moved the value at 300 K by 1% or less, and the Born charges' forces by up to 3%. Twice the atoms raised silicon's by 11%. VASP's force constants, with our own sum, agreed within about 1% in one cell.", "cautions": ["Some of these results are doubtful; see the notes after them."], "at_300_k_w_per_m_k": 1.29, "its_standard_error_over_the_cells": 0.03, "by_cell_at_300_k_w_per_m_k": {"1": 1.32, "2": 1.15, "3": 1.34, "4": 1.31, "5": 1.27, "6": 1.31}, "thermal_diffusivity_at_300_k_mm2_per_s": 0.603, "by_temperature_w_per_m_k": {"100 K": 0.499, "150 K": 0.797, "200 K": 1.02, "250 K": 1.17, "300 K": 1.29, "400 K": 1.43, "500 K": 1.51, "600 K": 1.56}, "notes_on_the_results": {"cautions": ["In every cell, halving or doubling the Gaussian changes the value at 100 K by 15 to 20%."]}}, "minimum_thermal_conductivity": {"method": "Cahill and Pohl's formula, for comparison, with the speeds of sound from Voigt's averages of VASP's r²SCAN+rVV10 elastic constants. For those a learned potential proposed how the ions follow a strain.", "known_error": "For 17 films, the value at 300 K was a median 0.75 of the measured one, and 0.55 to 1.5 for eight in ten. It told them apart no better than one constant does.", "longitudinal_and_transverse_speeds_km_per_s": [9.9, 5.66], "at_300_k_w_per_m_k": 1.5, "at_high_temperature_w_per_m_k": 2.3}, "thermodynamics": {"method": "Our harmonic sums over the same r²SCAN+rVV10 modes of our DFT code, at constant volume.", "known_error": "They weren't checked against measurements. They leave out anharmonicity, expansion, the glass transition and the configurational entropy.", "heat_capacity_j_per_g_k": {"100 K": 0.174, "150 K": 0.327, "200 K": 0.467, "250 K": 0.588, "300 K": 0.688, "400 K": 0.835, "500 K": 0.93, "600 K": 0.992}, "vibrational_entropy_at_300_k_j_per_k_and_mole_of_atoms": 11.1, "zero_point_energy_mev_per_atom": 104.0}, "vibrations": {"method": "Our sums over the same harmonic r²SCAN+rVV10 modes and Allen–Feldman diffusivities of our DFT code, with the cells pooled. A participation ratio is 1 where all atoms share a mode's energy equally.", "known_error": "They weren't checked against measurements. In four cells of various glasses, VASP's wavenumbers agreed within about 5 cm⁻¹ (root mean square). So small a cell describes the lowest band poorly, and overstates a localised mode's participation ratio.", "columns": ["per cent of the modes", "their mean diffusivity in mm²/s", "per cent of the conductivity at 300 K", "their mean participation ratio at Γ", "per cent of the infrared intensity at Γ, by the Born charges of cells 1 and 6"], "by_wavenumber_per_cm": {"0 to 100": [0.8, 3.377, 7.9, 0.22, 0.0], "100 to 200": [8.3, 0.924, 20.7, 0.39, 0.7], "200 to 300": [13.1, 0.761, 25.0, 0.5, 1.3], "300 to 400": [14.6, 0.654, 21.6, 0.49, 3.4], "400 to 500": [12.4, 0.484, 11.8, 0.45, 6.6], "500 to 600": [9.3, 0.413, 6.3, 0.41, 4.7], "600 to 700": [9.2, 0.301, 3.8, 0.34, 6.9], "700 to 800": [6.0, 0.092, 0.6, 0.14, 11.4], "800 to 900": [9.8, 0.127, 1.0, 0.18, 27.6], "900 to 1000": [9.9, 0.157, 1.0, 0.19, 23.7], "1000 to 1100": [5.4, 0.15, 0.4, 0.15, 11.8], "1100 to 1200": [1.3, 0.025, 0.0, 0.04, 1.3], "1200 to 1300": [0.1, 0.019, 0.0, 0.02, 0.4]}}, "run_times": ["melt and quenches on learned NEPs in LAMMPS, and an anneal on PET-MAD-S 1.6, 6 runs (98 to 99 atoms): 4,709 to 5,204 s each on 4 vCPUs (AMD EPYC).", "r²SCAN+rVV10 relaxation, perturbation theory with a field and Allen–Feldman sums in our DFT code, 2 runs (98 atoms): 621 to 647 s each on 16 vCPUs (AMD EPYC).", "r²SCAN+rVV10 relaxation, perturbation theory and Allen–Feldman sums in our DFT code, 4 runs (98 to 99 atoms): 456 to 557 s each on 16 vCPUs (AMD EPYC)."]}